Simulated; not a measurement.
{"formula": "TlYFeCl6", "space_group": "C2", "property": "refractive index and optical absorption", "method": {"name": "r²SCAN+U+rVV10 by independent particles, moved to HSE06's gap, without excitons, local fields, phonons or spin–orbit coupling", "program": "dft", "known_error": "We have no test on magnets, and in our tests on 54 other crystals with direct gaps over 1.2 eV, it missed the refractive index measured below the gap by 3% on average."}, "notes": ["In a magnet one shift for all transitions is crude, and those within an ion's own shell, which colour many such crystals, are missing. If p, d or f levels of Tl form a band edge, spin–orbit coupling mixes them, which can brighten a weak or forbidden transition, though not one that parity forbids, and can shrink the spread between polarisations.", "The onsets share the error of HSE06's gap. In our tests on 44 magnetic insulators of 3d metals, HSE06 missed the measured gap, mostly an edge of absorption, by 0.7 eV on average, and was usually too wide.", "Coordinates of k are in the reciprocal axes of the conventional cell.", "The remaining notes are on the crystal's structure and ground state.", "The crystal's structure is within 0.1 Å of space group P312.", "In our tests on five chlorides and bromides, the gap in r²SCAN with a U was up to 1.5 eV too narrow.", "r²SCAN+U+rVV10 can choose the wrong magnetic order, or give one to a crystal that really has none.", "With a U, an order of the d orbitals can distort a crystal far more than it really does."], "caution": "The crystal's structure or ground state is in some doubt; see the notes after the results.", "structure": {"cell": {"a": 6.688, "b": 11.566, "c": 6.779, "beta": 90.3}, "sites": [["Tl", "2a", 0, 0, 0], ["Y", "2b", 0, 0.3309, 0.5], ["Fe", "2b", 0, 0.6663, 0.5], ["Cl", "4c", 0.1261, 0.5077, 0.7149], ["Cl", "4c", 0.1732, 0.8097, 0.714], ["Cl", "4c", 0.1987, 0.1838, 0.7214]], "relaxed_in": "r²SCAN+U+rVV10 (U = 2.5 eV on Fe)", "starting_structure": "a calculated one from the Alexandria database"}, "values": {"refractive_index_at_long_wavelengths": 1.81, "electronic_permittivity": 3.27, "refractive_index_at_589_nm": 1.85, "refractive_index_at_589_nm_by_polarisation": {"at 41° from a": 1.84, "along b": 1.85, "at 41° from c": 1.86}, "birefringence_at_long_wavelengths": 0.01, "birefringence_at_589_nm": 0.012, "abbe_number": 29, "onset_of_direct_absorption_at_1_per_μm_eV": 4.58, "onset_above_band_gap_eV": 0.81, "onset_of_direct_absorption_at_10_per_μm_eV": 5.41, "direct_absorption_at_589_nm_per_μm": 0, "efficiency_of_an_ideal_solar_cell_0.5_μm_thick_by_direct_absorption_percent": 0.0}, "ground_state": {"method": "r²SCAN+U+rVV10", "program": "dft", "energy_above_hull_meV_per_atom": 41, "magnetic_order": "ferromagnetic", "kind_of_order_is_decided_in_this_method": false}, "notes_on_the_results": {"notes": ["Every transition is moved up by 0.65 eV, which makes the least direct gap 3.81 eV, as in HSE06. The band gap in HSE06 is 3.77 eV, and without phonons nothing is absorbed between the two.", "The transition across r²SCAN+U+rVV10's least direct gap, at the zone-boundary point k = (0.5, 0.5, 0), is forbidden or nearly so: its Kane energy 2|p|²/m is under 0.01 eV. The first transition at that point whose mean Kane energy is 1 eV or more lies 1.85 eV higher.", "Direct absorption that is under 1 per μm, but can still matter in a thick piece, begins at the least direct gap of 3.81 eV.", "Some polarisation reaches 1 per μm at 4.45 eV, and at 4.73 eV all of them do, a spread of 0.28 eV. The first polarisation lies at 42° from a and the last along b, 90° apart.", "Up to 11 eV, the mean ε₂, smoothed by 0.1 eV, has a peak of 4.8 at 7.0 eV.", "The remaining notes are on the crystal's structure and ground state.", "The crystal's relaxation began in space group P312 with 9 atoms in the primitive cell, and didn't keep that symmetry.", "The magnetic order is undecided, since the lowest states are too close to rank with confidence.", "The gap depends on the order: in r²SCAN+U+rVV10 and on the same k-points, another state, with opposed spins and no net moment, has a gap that is 0.08 eV wider."]}, "run_times": {"this_property": ["HSE06 single point with band energies (9 atoms, 3×3×3 k-mesh, bands at 7 k-points, spin-polarised): 65 s on 16 vCPUs (Intel Xeon).", "r²SCAN+U+rVV10 single point with independent-particle optics (9 atoms, 180 k-points, 100 bands, k·p interpolation between the k-points, spin-polarised): 81 s on 16 vCPUs (Intel Xeon).", "r²SCAN+U+rVV10 single point with independent-particle optics (9 atoms, 180 k-points, 1 k-point for the optics, 30 empty bands, spin-polarised): 96 s on 16 vCPUs (Intel Xeon).", "Together these used 65 vCPU-minutes."]}}